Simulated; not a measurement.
{"formula": "NaIn(SeO4)2", "space_group": "C2/m", "property": "electric field gradients and quadrupole couplings", "method": {"name": "r²SCAN", "program": "dft", "known_error": "In our tests on 74 crystals, 83 quadrupole couplings of various elements lay typically 10% from the measured ones, and within 25% four times in five, though small ones can be far off."}, "notes": ["The gradients are for atoms at rest. Vzz is the tensor's principal value of largest size. A coupling is the size of eQVzz/h, for the isotope's tabulated quadrupole moment Q (Stone, IAEA, INDC(NDS)-0833, 2021). A site's number counts its element's sites in the structure's order.", "Spin–orbit coupling is left out, which can move the gradients at and beside In. In our tests it moved some heavy elements' by next to nothing, and Bi's in Bi₂Se₃ by over half.", "The remaining notes are on the crystal's structure and ground state.", "The gap in r²SCAN is typically 20 to 30% too narrow, by our tests."], "values": {"sites": {"Na": {"Vzz_1e21_V_per_m2": -0.95, "asymmetry": 0.56, "isotope": "23Na", "quadrupole_coupling_size_MHz": 2.4, "highest_NQR_line_MHz": 1.26}, "In": {"Vzz_1e21_V_per_m2": -2.61, "asymmetry": 0.05, "Vzz_axis": "towards a neighbouring O", "isotope": "115In", "quadrupole_coupling_size_MHz": 48.8, "highest_NQR_line_MHz": 8.13}, "Se": {"Vzz_1e21_V_per_m2": -6.29, "asymmetry": 0.27}, "O1": {"Vzz_1e21_V_per_m2": 17.6, "asymmetry": 0.34, "isotope": "17O", "quadrupole_coupling_size_MHz": 10.9, "highest_NQR_line_MHz": 3.19}, "O2": {"Vzz_1e21_V_per_m2": 18.4, "asymmetry": 0.13, "isotope": "17O", "quadrupole_coupling_size_MHz": 11.4, "highest_NQR_line_MHz": 3.4}, "O3": {"Vzz_1e21_V_per_m2": 17.2, "asymmetry": 0.27, "isotope": "17O", "quadrupole_coupling_size_MHz": 10.7, "highest_NQR_line_MHz": 3.15}}}, "structure": {"cell": {"a": 8.41, "b": 5.579, "c": 7.279, "beta": 90.88}, "sites": [["Na", "2a", 0, 0, 0], ["In", "2c", 0, 0, 0.5], ["Se", "4i", 0.3617, 0, 0.7318], ["O", "4i", 0.2508, 0, 0.5424], ["O", "4i", 0.2696, 0, 0.9231], ["O", "8j", 0.0218, 0.2588, 0.279]], "relaxed_in": "r²SCAN", "starting_structure": "a calculated one, made by putting other elements into a structure from the Materials Project or the Crystallography Open Database and relaxing it with the learned potential PET-OMat"}, "ground_state": {"method": "r²SCAN", "program": "dft", "energy_above_hull_meV_per_atom": 0, "magnetic_order": "none"}, "notes_on_the_results": {"notes": ["By Löwdin's projections, In's p orbital along the axis of Vzz holds 0.37 electrons, and the two across it 0.37 each on average. These counts move charge from anions to cations, so they compare only between sites with like neighbours, and to about 0.03 electron. In our tests an imbalance of under 0.2 electron followed the gradient poorly."]}, "run_times": {"this_property": ["r²SCAN single point with electric field gradients (12 atoms, 240 k-points): 12 s on 4 vCPUs (AMD EPYC).", "r²SCAN single point (12 atoms, 240 k-points): 26 s on 4 vCPUs (Intel Xeon).", "Together these used 2.5 vCPU-minutes."]}}